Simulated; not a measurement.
{"formula": "GdAl2Si2", "space_group": "P-3m1", "property": "surface energy and work function", "of": {"face": "(1 0 -1 0)", "terminations": ["AlSi, with AlSi at 1.21 Å beneath it as cut", "Gd, with AlSi at 1.21 Å beneath it as cut"]}, "method": {"name": "r²SCAN on a slab", "program": "dft", "known_error": "In our r²SCAN tests on four faces of Fe and Ni, work functions were 0.25 to 1.0 eV too low, and Fe's mean surface energy matched measurement; other magnets' are untested."}, "notes": ["The slab was started in the crystal's magnetic order, and no other was tried at the face.", "The surface stress is rough: in our test on one face of a metal, it went from 0.8 to 1.9 N/m with the mesh and the thickness.", "The moments are sizes, for each element's outermost atoms, however deep those lie. Each is within a sphere whose radius is about 0.4 of its atom's shortest bond, so a change in that bond at the face changes the value by that alone.", "The cut breaks 10.7 Gd–Al (3.40 Å), 10.7 Gd–Si (2.99 Å) and 7.2 Al–Si (2.50 Å) bonds per nm², besides 3.6 Al–Al (3.06 Å) contacts, for the two new faces together.", "The slab's two sides differ, so its energy and stress are their means, and any pair of numbers is in the order of the terminations.", "The slab is bare and stoichiometric. A learned potential (PET-OMat, with Tb for Gd) chose its cut and starting positions, from which r²SCAN relaxed it, with its middle held. A reconstruction may have been missed, and no other thickness was tried.", "The remaining notes are on the crystal's structure and ground state.", "r²SCAN can choose the wrong magnetic order in a metal."], "caution": "The crystal's structure or ground state is in some doubt; see the notes after the results.", "values": {"mean_surface_energy_J_per_m2": 1.16, "work_function_eV": [4.77, 2.65], "mean_tensile_surface_stress_averaged_over_directions_N_per_m": 0.5, "outer_atoms_move_out_from_slab_middle_A": [{"Al": -0.41, "Si": 0.08}, {"Gd": -0.25}], "moment_within_spheres_of_topmost_atoms_μB": [{"Gd": 7.05}, {"Gd": 7.11}], "their_moment_within_spheres_in_the_crystal_μB": [{"Gd": 7.1}, {"Gd": 7.1}]}, "structure": {"cell": {"a": 4.185, "c": 6.676}, "sites": [["Gd", "1a", 0, 0, 0], ["Al", "2d", "1/3", "2/3", 0.359], ["Si", "2d", "1/3", "2/3", 0.737]], "relaxed_in": "r²SCAN", "starting_structure": "a measured one from the Crystallography Open Database", "slab": {"atoms": 15, "thickness_A": 10.9, "surface_cell": {"a": 4.18, "b": 6.68, "gamma": 90.0}}}, "ground_state": {"method": "r²SCAN", "program": "dft", "energy_above_hull_meV_per_atom": 0, "magnetic_order": "ferromagnetic", "kind_of_order_is_decided_in_this_method": false}, "notes_on_the_results": {"notes": ["Another cut of this face gives 1.25 J/m².", "The remaining notes are on the crystal's structure and ground state.", "The magnetic order is undecided, since the lowest states are too close to rank with confidence."]}, "run_times": {"this_property": ["The learned potential PET-OMat, first guess at the structure, which DFT may not use (5 atoms): 10 s on 4 vCPUs (AMD EPYC).", "The learned potential PET-OMat, screening and relaxations of candidate slabs, 3 runs (at most 96 atoms): from 21 s (1 face) to 1.8 min (12 faces) on 16 vCPUs (AMD EPYC), summing to 2.7 min.", "r²SCAN relaxation in a fixed cell (20 atoms, 45 k-points, spin-polarised, cell with vacuum, 5 steps): 5 s on one H100 GPU.", "r²SCAN relaxation in a fixed cell (10 atoms, 81 k-points, spin-polarised, cell with vacuum, 5 steps): 24 s on 4 vCPUs (AMD EPYC 9R45).", "r²SCAN relaxation in a fixed cell, 2 runs (spin-polarised, cell with vacuum): 53 s (15 atoms, 54 k-points, 6 steps) and 1.7 min (30 atoms, 25 k-points, 5 steps) on 16 vCPUs.", "r²SCAN single point, 4 runs (spin-polarised): from 22 s (10 atoms, 169 k-points, cell with vacuum) to 2.3 min (20 atoms, 91 k-points, cell with vacuum) on 4 vCPUs, summing to 4.6 min.", "r²SCAN single point, 4 runs (spin-polarised): from 18 s (5 atoms, 2,106 k-points) to 47 s (30 atoms, 49 k-points, cell with vacuum) on 16 vCPUs, summing to 2.6 min.", "Together these used 2.4 vCPU-hours and 5 s of an H100.", "These runs were for 4 cuts of its faces together."]}}